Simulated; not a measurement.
{"formula": "Gd4NiO4Se4", "space_group": "C2/m", "property": "Mössbauer parameters", "of": {"nucleus": "155Gd"}, "method": {"name": "r²SCAN", "program": "dft", "known_error": "In our tests its isomer shifts missed 17 measured ones by 0.02 mm/s on average, of a range of 0.7."}, "notes": ["The parameters are for atoms at rest. Velocities are for the γ ray of 86.5 keV. The coupling is eQVzz, for the ground level's tabulated quadrupole moment Q of +1270 mb (Stone, IAEA, INDC(NDS)-0833, 2021). A site's number counts its element's sites in the structure's order.", "The isomer shift is against a source in SmPd₃, from the density at the nucleus by a straight line that is fitted to the measured shifts of 17 sites. Thirteen of those sites are in closely related silicides, and none is in an oxide. In our tests on three metals, Vzz was 0.4 to 1.6 times the measured one.", "Spin–orbit coupling is left out, which can move the gradients at and beside Gd. In our tests it moved some heavy elements' by next to nothing, and Bi's in Bi₂Se₃ by over half.", "The gradients are those of the magnetic state, whose order, uneven filling of the orbitals or slight distortion can give a site a gradient or an asymmetry that the structure's symmetry forbids.", "The remaining notes are on the crystal's structure and ground state.", "r²SCAN can choose the wrong magnetic order, or give one to a crystal that really has none."], "caution": "The crystal's structure or ground state is in some doubt; see the notes after the results.", "structure": {"cell": {"a": 13.308, "b": 3.857, "c": 11.651, "beta": 125.49}, "sites": [["Gd", "4i", 0.2188, 0, 0.3526], ["Gd", "4i", 0.447, 0, 0.2096], ["Ni", "2a", 0, 0, 0], ["O", "4i", 0.012, 0, 0.1812], ["O", "4i", 0.3456, 0, 0.6011], ["Se", "4i", 0.0928, 0, 0.6182], ["Se", "4i", 0.3312, 0, 0.903]], "relaxed_in": "r²SCAN", "starting_structure": "a calculated one from the Open Quantum Materials Database"}, "values": {"sites": {"Gd1": {"isomer_shift_mm_per_s": 0.54, "quadrupole_coupling_mm_per_s": 6.88, "Vzz_1e21_V_per_m2": 15.6, "asymmetry": 0.34, "Vzz_axis": "at 83° to its shortest bond (to O)"}, "Gd2": {"isomer_shift_mm_per_s": 0.52, "quadrupole_coupling_mm_per_s": -9.77, "Vzz_1e21_V_per_m2": -22.2, "asymmetry": 0.28, "Vzz_axis": "along b"}}, "mean_isomer_shift_mm_per_s": 0.53}, "ground_state": {"method": "r²SCAN", "program": "dft", "energy_above_hull_meV_per_atom": 96, "magnetic_order": "antiferromagnetic"}, "notes_on_the_results": {"notes": ["No hyperfine field is given, since in our tests at Eu and Gd its contact part was 3 to 8 times the whole measured field.", "The remaining notes are on the crystal's structure and ground state.", "Without a U, the gap in r²SCAN of a compound with moments on an open d shell can be several times too narrow."]}, "run_times": {"this_property": ["r²SCAN single point with electric field gradients (26 atoms, 80 k-points, spin-polarised): 89 s on 16 vCPUs (Intel Xeon)."]}}